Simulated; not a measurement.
{"formula": "NpAm4O10", "space_group": "I4/mmm", "property": "electric field gradients and quadrupole couplings", "method": {"name": "r²SCAN", "program": "dft", "known_error": "In our tests on 74 crystals, none a known magnet or with a U, 83 quadrupole couplings lay typically 10% from the measured ones, but small ones can be far off, and in four salts with nearly degenerate d orbitals Fe's Mössbauer splittings were mostly 1.6 to 3 times too large."}, "notes": ["The gradients are for atoms at rest. Vzz is the tensor's principal value of largest size. A coupling is the size of eQVzz/h, for the isotope's tabulated quadrupole moment Q (Stone, IAEA, INDC(NDS)-0833, 2021). A site's number counts its element's sites in the structure's order.", "Spin–orbit coupling is left out, which can move the gradients at and beside Np and Am. In our tests it moved some heavy elements' by next to nothing, and Bi's in Bi₂Se₃ by over half.", "The gradients are those of the magnetic state, whose order, uneven filling of the orbitals or slight distortion can give a site a gradient or an asymmetry that the structure's symmetry forbids. Where it makes a site's atoms differ, the largest is given. An NQR line leaves out the hyperfine field of that order, which would split it.", "The remaining notes are on the crystal's structure and ground state.", "Nearly all the compounds of Am from which the hull is built are copies of like elements' compounds, so a missing competing phase is likelier than usual.", "A partly filled 5f shell has several states in r²SCAN, and a calculation can end in one that is up to 0.1 eV per atom above the lowest, with another gap and another ranking of the magnetic orders. In our tests against measurement, r²SCAN bound trivalent americium too weakly, by about 0.8 eV for each Am atom, and tetravalent by 0.4. So it can make americium divalent where it really isn't.", "The ground state's moments on neptunium and americium are the spins alone, without the orbital moments that spin–orbit coupling brings. The real moments on neptunium and americium, and their order, may be quite different, or they may vanish.", "r²SCAN can give a metal moments that are too large, or that the real one lacks, and can choose the wrong order."], "caution": "Some of these results are doubtful; see the notes after them.", "values": {"sites": {"Np": {"Vzz_1e21_V_per_m2": null}, "Am1": {"Vzz_1e21_V_per_m2": null}, "Am2": {"Vzz_1e21_V_per_m2": null}, "O1": {"Vzz_1e21_V_per_m2": 0.09, "asymmetry": 0.0, "Vzz_axis": "along c", "isotope": "17O", "quadrupole_coupling_size_MHz": 0.058, "highest_NQR_line_MHz": 0.018}, "O2": {"Vzz_1e21_V_per_m2": -0.62, "asymmetry": 0.82, "Vzz_axis": "along c", "isotope": "17O", "quadrupole_coupling_size_MHz": 0.382, "highest_NQR_line_MHz": 0.104}, "O3": {"Vzz_1e21_V_per_m2": -0.34, "asymmetry": 0.49, "Vzz_axis": "along c", "isotope": "17O", "quadrupole_coupling_size_MHz": 0.207, "highest_NQR_line_MHz": 0.06}}}, "structure": {"cell": {"a": 3.804, "c": 26.988}, "sites": [["Np", "2a", 0, 0, 0], ["Am", "4e", 0, 0, 0.2002], ["Am", "4e", 0, 0, 0.3992], ["O", "4d", 0, 0.5, 0.25], ["O", "8g", 0, 0.5, 0.0481], ["O", "8g", 0, 0.5, 0.1501]], "relaxed_in": "r²SCAN", "starting_structure": "a guess, made by putting other elements into another crystal's structure, with its cell estimated from like compounds, by learned potentials and a fit to DFT's volumes"}, "ground_state": {"method": "r²SCAN", "program": "dft", "energy_above_hull_meV_per_atom": 13, "magnetic_order": "ferromagnetic"}, "notes_on_the_results": {"notes": ["In 10²¹ V/m², Vzz comes out as −3.9 (asymmetry 0.00) at Np, +1.22 (asymmetry 0.00) at Am1 and −6.94 (asymmetry 0.00) at Am2. That isn't given as a value, since the f shell may be partly filled, and this calculation can't be relied on for which of its orbitals are filled.", "At O1, a coarser mesh of k-points changes the gradient by 9%.", "By Löwdin's projections, O1's p orbital along the axis of Vzz holds 1.59 electrons, and the two across it 1.59 each on average; O2's p orbital along the axis of Vzz holds 1.60 electrons, and the two across it 1.59 each on average; O3's p orbital along the axis of Vzz holds 1.60 electrons, and the two across it 1.59 each on average. These counts move charge from anions to cations, so they compare only between sites with like neighbours, and to about 0.03 electron. In our tests an imbalance of under 0.2 electron followed the gradient poorly.", "Where the asymmetry is near 1, Vzz's sign and axis say little.", "The remaining notes are on the crystal's structure and ground state.", "The crystal lies 13 meV per atom above another structure of this formula, one built by analogy in space group C2/m.", "r²SCAN puts the filled 5f levels of neptunium and americium too high and the empty ones too low, which can close a gap, and then makes its magnetic order unreliable. Such salts are usually insulators, so the real crystal may well have a gap.", "Spin–orbit coupling takes the ground state's density of states at the Fermi level from 0.62 to 0.75 per eV per atom."]}, "run_times": {"this_property": ["r²SCAN single point with electric field gradients, 2 runs (15 atoms, spin-polarised): 83 s (484 k-points) and 3.3 min (1,152 k-points) on 16 vCPUs (Intel Xeon).", "r²SCAN single point (15 atoms, 484 k-points, spin-polarised): 97 s on 16 vCPUs (Intel Xeon).", "Together these used 1.7 vCPU-hours."]}}